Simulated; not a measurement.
{"formula": "Pb2In3SbS8", "space_group": "R3m", "property": "orbital make-up of the electronic states", "method": {"name": "r²SCAN+rVV10, with Löwdin's projections of the states", "program": "our DFT code", "known_error": "In our tests on 61 crystals, our DFT code and VASP agreed within 0.05 eV on a centre and 1 point on a share nine times in ten, but another choice of orbitals often changes a share by 10 to 60% of itself, and typically moves a centre by 0.1 eV, or by 0.3 for an early metal's d and 0.7 for a metal's p."}, "notes": ["Our DFT code projects the states on free atoms' orbitals, made orthogonal by Löwdin's method, and our own script averages over energy, so counts and shares are approximate.", "A shell's centre is the mean energy of the middle 80% of its filled states, over all its element's atoms, and its marks are the means around their 10% and 90% points. Its count includes its share of the bonds, so a formally empty shell has one too.", "Energies are from the valence-band top, and states are counted down to −17 eV. A shell may have gaps between its marks, so its centre is a mean and needn't be a level. Weight in a distant band can pull a mark far out, and the centre too.", "The shares of the highest filled and the lowest empty state are means over any states that are degenerate with them. Those within 0.3 eV can differ, since a flatter band nearby can outweigh that state.", "The rest of the states lies in shells that aren't named, such as most elements' outer s, or in no orbital, as between the atoms.", "These states are calculated without spin–orbit coupling, which would split In 5p, Pb 6p and Sb 5p.", "The remaining notes are on the crystal's structure and ground state.", "Without spin–orbit coupling, a narrow gap in r²SCAN+rVV10 of a compound of Sb, Te, Hg or Tl can be too wide as well as too narrow."], "values": {"filled_shells": {"Pb 6s": {"electrons_per_atom": 1.9, "centre_eV": -6.9, "lower_mark_eV": -9.5, "upper_mark_eV": -1.2}, "Pb 6p": {"electrons_per_atom": 1.5, "centre_eV": null, "lower_mark_eV": null, "upper_mark_eV": -1.3}, "In 5s": {"electrons_per_atom": 0.9, "centre_eV": -6.3, "lower_mark_eV": -13.1, "upper_mark_eV": -3.7}, "In 5p": {"electrons_per_atom": 1.6, "centre_eV": null, "lower_mark_eV": null, "upper_mark_eV": -1.9}, "Sb 5s": {"electrons_per_atom": 1.8, "centre_eV": -8.61, "lower_mark_eV": -13.6, "upper_mark_eV": -1.7}, "Sb 5p": {"electrons_per_atom": 2.5, "centre_eV": null, "lower_mark_eV": null, "upper_mark_eV": -1.3}, "S 3p": {"electrons_per_atom": 4.7, "centre_eV": -2.44, "lower_mark_eV": -5.4, "upper_mark_eV": -0.8}}, "shares_within_0.3_eV_of_the_valence_band_top_percent": {"S 3p": 79, "Pb 6s": 10, "Sb 5s": 3, "Pb 6p": 2, "Sb 5p": 2, "In 5p": 1, "the rest": 2}, "shares_within_0.3_eV_of_the_conduction_band_bottom_percent": {"S 3p": 29, "In 5s": 25, "Pb 6p": 16, "Sb 5p": 16, "In 5p": 2, "the rest": 12}, "shares_of_the_highest_filled_state_percent": {"S 3p": 82, "Sb 5s": 6, "Pb 6s": 5, "Sb 5p": 3, "In 5s": 1, "Pb 6p": 1, "the rest": 2}, "shares_of_the_lowest_empty_state_percent": {"S 3p": 32, "In 5s": 25, "Pb 6p": 17, "Sb 5p": 15, "In 5p": 1, "the rest": 11}}, "structure": {"cell": {"a": 7.628, "c": 22.421}, "sites": [["Pb", "3a", 0, 0, 0], ["Pb", "3a", 0, 0, 0.3574], ["In", "9b", 0.1643, 0.8357, 0.2035], ["Sb", "3a", 0, 0, 0.7537], ["S", "3a", 0, 0, 0.1435], ["S", "3a", 0, 0, 0.5908], ["S", "9b", 0.1631, 0.8369, 0.465], ["S", "9b", 0.1752, 0.8248, 0.939]], "relaxed_in": "r²SCAN+rVV10", "starting_structure": "a calculated one from the Alexandria database"}, "ground_state": {"method": "r²SCAN+rVV10", "program": "our DFT code", "energy_above_hull_meV_per_atom": 84, "magnetic_order": "none"}, "notes_on_the_results": {"notes": ["Part of Pb 6p lies far down, among the s bands, which pull its lower mark down to −11.4 eV, and can pull its centre too, which comes out at −3.45 eV, so neither is given as a value.", "Part of In 5p lies far down, among the s bands, which pull its lower mark down to −13.1 eV, and can pull its centre too, which comes out at −6.42 eV, so neither is given as a value.", "Part of Sb 5p lies far down, among the s bands, which pull its lower mark down to −11.1 eV, and can pull its centre too, which comes out at −3.98 eV, so neither is given as a value."]}, "run_times": {"this_property": ["Our DFT code, r²SCAN+rVV10 single point with density of states (14 atoms, 4×4×4 k-mesh, 9×9×9 k-mesh for the density of states): 85 s on 16 vCPUs (Intel Xeon)."]}}